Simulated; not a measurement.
{"formula": "Hf6ZnSe2", "space_group": "P-62m", "property": "optical response and colour of a metal", "method": {"name": "r²SCAN", "program": "dft", "known_error": "In our tests on 21 metals, its reflectance near 633 nm missed the measured one by 4 percentage points in the median, but by 19 to 28 in copper, TiN and AuAl₂, and in an earlier test by 38 in VN."}, "notes": ["The spectrum is that of independent particles, without local fields or spin–orbit coupling. The free electrons' damping isn't calculated, but taken as 0.1 eV. The transitions between bands are smeared by 0.1 eV, and their lifetimes, which would smooth peaks and dips, are left out.", "A reflectance is a flat surface's at normal incidence, and the colour is that of its mirror reflection in daylight. They and ε are means over polarisations. The film is free-standing and has that mean ε, and the sunlight is AM1.5G. The sphere is far smaller than the wavelength, and a value for a range is a mean over photon energy.", "The lowest plasmon is taken as the first energy at which ε₁ rises through zero with an ε₂ under 2, or under 5 if that zero is sharp. The strongest peak of energy loss can lie far higher. Over 8 eV ε₁ often grazes zero, so the plasmon can be many eV wide, and another zero could have counted. Its energy hasn't been tested against measurement."], "structure": {"cell": {"a": 7.258, "c": 3.782}, "sites": [["Hf", "3f", 0.412, 0, 0], ["Hf", "3g", 0.7504, 0, 0.5], ["Zn", "1a", 0, 0, 0], ["Se", "2d", "1/3", "2/3", 0.5]], "relaxed_in": "r²SCAN", "starting_structure": "a guess, made by putting other elements into a known structure and scaling its cell"}, "values": {"unscreened_plasma_energy_of_free_electrons_eV": 2.38, "least_unscreened_plasma_energy_over_polarisations_eV": 2.29, "polarisation_of_plasmon_and_onset": "along c", "lowest_plasmon_eV": 19.3, "interband_onset_eV": null, "reflectance_percent": {"450 nm": 51, "550 nm": 56, "633 nm": 60, "650 nm": 60}, "permittivity_at_633_nm": {"ε1": -1.9, "ε2": 28}, "interband_ε2": {"0.5 eV": 41, "0.75 eV": 41, "1 eV": 43, "1.25 eV": 38, "1.5 eV": 35, "2 eV": 27, "3 eV": 15, "5 eV": 8.3}, "plasmonic_quality_−ε1/ε2_at_633_nm": 0.07, "colour_CIELAB": {"L*": 80, "a*": 1, "b*": 5, "C*": 5}, "sunlight_absorbed_by_an_opaque_piece_percent": 42, "daylight_through_a_10_nm_film_percent": 20, "width_of_hyperbolic_range_eV": 0.0, "absorption_of_a_small_sphere_in_water_um2_per_um3": {"400 to 700 nm": 14, "700 to 1350 nm": 3.6}, "mean_interband_ε2_from_800_to_2500_nm": 39}, "ground_state": {"method": "r²SCAN", "program": "dft", "energy_above_hull_meV_per_atom": 120, "magnetic_order": "none"}, "notes_on_the_results": {"notes": ["The free electrons' plasma energy is 2.38 eV (2.3 across c and 2.6 along c). The plasmon is given for light polarised along c, where the crystal conducts best. That polarisation's ε₁ first rises through zero at 0.41 eV, but with an ε₂ of 42 that is too damped to count as a plasmon. The lowest zero that is sharp, or has little loss, is the plasmon at 19.30 eV.", "Up to 8 eV, the mean ε₂ of the transitions between bands has local peaks of 15 at 3.6 eV and 9.0 at 6.3 eV. For light polarised along c, the ε₂ of the transitions between bands is already over 1 at 0.3 eV, the lowest energy that is looked at, so no onset is given. A clear window, in which it stays under 1 just above the plasmon, is looked for only where the plasmon lies under 5 eV.", "At 633 nm, depending on the polarisation, it reflects 59% across c and 62% along c, a contrast of 4 points by the unrounded values.", "Between 0.5 and 5 eV, a small sphere of it in water absorbs with its most prominent peak at 3.25 eV, where its cross-section for each volume is 28 μm² per μm³ and ε is −1.7 + 11i for the polarisation that absorbs most. By 5 eV that cross-section has risen further, to 57. The sphere's plasmon needs ε₁ near −3.5 and a small ε₂.", "From 5.26 eV to 5.66 eV, ε₁ is negative for one polarisation and positive for another, and that is the widest of several such stretches. But to count as hyperbolic it has to be larger in size than ε₂ in both, and no such range is 0.05 eV wide. Within that stretch it comes nearest at 5.48 eV, where ε is −0.57 + 7.5i across c and 0.81 + 7.6i along c."]}, "run_times": {"this_property": ["r²SCAN single point with independent-particle optics (9 atoms, 432 k-points, 182 bands, k·p interpolation between the k-points): 4.3 min on 4 vCPUs (Intel Xeon)."]}}